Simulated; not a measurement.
{"material": "Cu(001) on YB₆(111) (calcium hexaboride structure)", "family": "metal films on borides", "design": {"metal": "Cu(001)", "substrate": "YB6(111)"}, "interface": "Cu(001) on YB₆(111) (calcium hexaboride structure)", "metal_structure": "fcc", "model": "A clean film on a clean face, at 0 K. It is strained to a common cell with at least six of its atoms to a layer, and never to a smaller one or a multiple of that, even where the two lattices match, so it usually meets the face at many different sites. The work of adhesion is the work to part them, or twice the metal's surface energy if that is less. The contact angle follows from it by the Young–Dupré equation.", "method": "r²SCAN+rVV10 with PAW at 450 eV, in the DFT code. The learned potential PET-MAD searched for the face's reconstruction and the film's placing, and DFT relaxed the lowest that it found, with the ceramic's lower half held and the film's outer layers rigid. There is no dipole correction. Each material's crystal and surface energy, and an insulator's band edges, were calculated once beforehand, and aren't among this design's timed runs.", "check_against_measurements": {"summary": "The work of adhesion was compared with published wetting, mostly read at second hand (Samsonov 1973, Passerone 2006 and 2007, and others). Nearly all is of liquid drops, whose works were divided by 0.78, the median ratio of the liquids' measured tensions to the calculated surface energies. On 18 pairs, changes were 1.21 J/m² off, against 1.36 for predicting none. All 18 were calculated to wet fully, though 13 were measured at over 90°, perhaps on oxidised faces. Each value is then twice the metal's surface energy, whatever the substrate. With one disputed pair, Cu on TiB₂, the method is no better than predicting no change. The height is unchecked. Those pairs are all on TiB₂, ZrB₂ and HfB₂, so the other borides are unchecked, as are films of Sb, Bi and compounds.", "properties": {"work of adhesion": {"bar": "missed, with an error in a change of 1.21 J/m² where at most 0.45 was allowed, and 55% of signs right where 80% were needed", "least_change_taken_as_resolved": "1.3 J/m²"}}}, "work_of_adhesion_J_per_m2": 2.43, "work_to_part_J_per_m2": 2.43, "work_to_part_before_sides_relax_J_per_m2": 2.92, "work_to_part_by_PET_MAD_J_per_m2": 1.99, "given_back_as_sides_relax_J_per_m2": {"film": 0.15, "ceramic": 0.34}, "contact_angle_degrees": 78, "metal_surface_energy_J_per_m2": 2.02, "ceramic_surface_energy_mean_of_both_faces_J_per_m2": 1.6, "first_layer_above_highest_ceramic_atom_angstrom": 1.53, "first_layer_to_nearest_ceramic_atom": {"Cu–B": {"least_angstrom": 2.02, "mean_angstrom": 2.23, "film_atoms": 14, "film_atoms_near_the_least": 12, "near_means_within_angstrom": 0.35}, "Cu–Y": {"least_angstrom": 2.8, "mean_angstrom": 3.19, "film_atoms": 14, "film_atoms_near_the_least": 8, "near_means_within_angstrom": 0.35}}, "in_the_top_angstrom_of_a_cell_of_the_bare_face": "6 B and 1 Y", "area_angstrom2": 86.7, "film_principal_strains": [0.0304, -0.0522], "angle_as_laid_between_film_shortest_in_plane_bond_and_face_shortest_repeat_degrees": 0.0, "k_mesh": [5, 2, 1], "crystals": ["YB₆ is indexed in Pm-3m, with a = 4.084 Å, as DFT relaxed it. It started from the Materials Project's entry mp-2203, which PET-MAD relaxed first."], "structure_relaxed_by_PET_MAD": {"cell_angstrom": [[5.776, 0.0, 0.0], [2.888, 15.007, 0.0], [0.0, 0.0, 26.15]], "elements": ["B", "B", "B", "B", "B", "B", "B", "B", "B", "Y", "Y", "Y", "B", "B", "B", "B", "B", "B", "B", "B", "B", "B", "B", "B", "B", "B", "B", "B", "B", "B", "Y", "Y", "Y", "B", "B", "B", "B", "B", "B", "B", "B", "B", "B", "B", "B", "B", "B", "B", "B", "B", "B", "Y", "Y", "Y", "B", "B", "B", "B", "B", "B", "B", "B", "B", "B", "B", "B", "B", "B", "B", "B", "B", "B", "Y", "Y", "Y", "B", "B", "B", "B", "B", "B", "B", "B", "B", "Cu", "Cu", "Cu", "Cu", "Cu", "Cu", "Cu", "Cu", "Cu", "Cu", "Cu", "Cu", "Cu", "Cu", "Cu", "Cu", "Cu", "Cu", "Cu", "Cu", "Cu", "Cu", "Cu", "Cu", "Cu", "Cu", "Cu", "Cu", "Cu", "Cu", "Cu", "Cu", "Cu", "Cu", "Cu", "Cu", "Cu", "Cu", "Cu", "Cu", "Cu", "Cu", "Cu", "Cu", "Cu", "Cu", "Cu", "Cu", "Cu", "Cu", "Cu", "Cu", "Cu", "Cu", "Cu", "Cu"], "positions_angstrom": [[3.692, 4.54, 5.501], [6.58, 9.542, 5.501], [3.692, 14.544, 5.501], [2.086, 4.538, 5.502], [4.974, 9.541, 5.502], [7.862, 14.543, 5.502], [5.777, 0.928, 5.5], [2.888, 5.93, 5.5], [5.777, 10.932, 5.5], [2.886, 1.671, 6.113], [5.774, 6.673, 6.113], [2.886, 11.676, 6.113], [4.915, 3.833, 6.274], [2.027, 8.835, 6.274], [4.915, 13.837, 6.274], [0.862, 3.832, 6.275], [3.75, 8.835, 6.275], [6.638, 13.837, 6.275], [5.776, 2.34, 6.273], [2.888, 7.342, 6.273], [5.776, 12.345, 6.273], [0.869, 2.832, 7.724], [3.757, 7.835, 7.724], [6.645, 12.837, 7.724], [4.907, 2.833, 7.724], [2.018, 7.835, 7.724], [4.907, 12.837, 7.724], [5.776, 4.338, 7.724], [2.888, 9.341, 7.724], [5.776, 14.343, 7.724], [5.776, 0.007, 8.303], [2.888, 5.01, 8.303], [5.776, 10.012, 8.303], [2.018, 2.17, 8.683], [4.906, 7.172, 8.683], [7.794, 12.174, 8.683], [3.758, 2.17, 8.683], [6.646, 7.172, 8.683], [3.758, 12.174, 8.683], [2.888, 0.663, 8.683], [5.776, 5.665, 8.683], [2.888, 10.667, 8.683], [3.756, 1.176, 10.111], [6.653, 6.176, 10.1], [3.76, 11.162, 10.109], [2.008, 1.16, 10.093], [4.906, 6.157, 10.124], [7.791, 11.18, 10.085], [2.864, 2.682, 10.106], [5.785, 7.68, 10.097], [2.89, 12.686, 10.086], [5.709, 3.298, 10.973], [3.011, 8.382, 10.897], [5.78, 13.305, 10.87], [4.9, 0.512, 11.077], [2.009, 5.528, 11.082], [4.909, 10.495, 11.075], [0.865, 0.498, 11.055], [3.756, 5.496, 11.121], [6.649, 10.534, 11.031], [2.822, 3.999, 11.089], [5.821, 9.004, 11.053], [2.877, 14.002, 11.044], [3.692, 4.44, 12.532], [6.756, 9.543, 12.453], [3.774, 14.47, 12.473], [1.923, 4.522, 12.526], [5.003, 9.485, 12.535], [7.787, 14.474, 12.492], [5.8, 0.971, 12.533], [2.868, 6.024, 12.545], [5.812, 11.026, 12.481], [2.798, 1.543, 12.733], [5.871, 6.831, 12.782], [2.875, 11.764, 12.722], [4.785, 3.639, 13.468], [2.186, 8.97, 13.425], [4.907, 13.812, 13.488], [0.756, 3.854, 13.522], [3.89, 8.817, 13.59], [6.636, 13.817, 13.486], [5.789, 2.269, 13.593], [2.913, 7.378, 13.524], [5.763, 12.336, 13.47], [7.66, 8.155, 15.269], [5.489, 9.345, 15.07], [3.162, 10.254, 15.122], [6.768, 11.518, 15.172], [4.44, 12.514, 15.149], [7.986, 13.624, 15.166], [5.778, 14.815, 15.171], [9.266, 15.771, 15.095], [7.083, 17.012, 15.139], [4.666, 17.897, 15.147], [8.266, 19.134, 15.333], [5.988, 20.04, 14.978], [9.486, 21.093, 15.376], [4.276, 7.223, 15.181], [2.556, 6.629, 17.053], [5.996, 7.77, 17.049], [3.742, 8.813, 17.065], [7.235, 9.89, 16.999], [4.993, 10.934, 16.969], [8.527, 11.995, 16.979], [6.235, 13.105, 17.044], [3.968, 14.182, 16.984], [7.492, 15.259, 16.972], [5.243, 16.335, 16.998], [8.735, 17.363, 17.064], [6.45, 18.492, 16.997], [9.999, 19.484, 17.082], [7.667, 20.64, 17.071], [7.791, 8.275, 18.87], [5.522, 9.347, 18.87], [3.253, 10.419, 18.87], [6.76, 11.491, 18.87], [4.49, 12.562, 18.87], [7.997, 13.634, 18.87], [5.728, 14.706, 18.87], [9.235, 15.778, 18.87], [6.966, 16.85, 18.87], [4.697, 17.922, 18.87], [8.204, 18.994, 18.87], [5.934, 20.066, 18.87], [9.441, 21.138, 18.87], [4.284, 7.203, 18.87], [2.531, 6.667, 20.65], [6.038, 7.739, 20.65], [3.768, 8.811, 20.65], [7.275, 9.883, 20.65], [5.006, 10.955, 20.65], [8.513, 12.026, 20.65], [6.244, 13.098, 20.65], [3.975, 14.17, 20.65], [7.482, 15.242, 20.65], [5.212, 16.314, 20.65], [8.719, 17.386, 20.65], [6.45, 18.458, 20.65], [9.957, 19.53, 20.65], [7.688, 20.602, 20.65]]}, "structure_relaxed_by_DFT": {"cell_angstrom": [[5.776, 0.0, 0.0], [2.888, 15.007, 0.0], [0.0, 0.0, 26.15]], "elements": ["B", "B", "B", "B", "B", "B", "B", "B", "B", "Y", "Y", "Y", "B", "B", "B", "B", "B", "B", "B", "B", "B", "B", "B", "B", "B", "B", "B", "B", "B", "B", "Y", "Y", "Y", "B", "B", "B", "B", "B", "B", "B", "B", "B", "B", "B", "B", "B", "B", "B", "B", "B", "B", "Y", "Y", "Y", "B", "B", "B", "B", "B", "B", "B", "B", "B", "B", "B", "B", "B", "B", "B", "B", "B", "B", "Y", "Y", "Y", "B", "B", "B", "B", "B", "B", "B", "B", "B", "Cu", "Cu", "Cu", "Cu", "Cu", "Cu", "Cu", "Cu", "Cu", "Cu", "Cu", "Cu", "Cu", "Cu", "Cu", "Cu", "Cu", "Cu", "Cu", "Cu", "Cu", "Cu", "Cu", "Cu", "Cu", "Cu", "Cu", "Cu", "Cu", "Cu", "Cu", "Cu", "Cu", "Cu", "Cu", "Cu", "Cu", "Cu", "Cu", "Cu", "Cu", "Cu", "Cu", "Cu", "Cu", "Cu", "Cu", "Cu", "Cu", "Cu", "Cu", "Cu", "Cu", "Cu", "Cu", "Cu"], "positions_angstrom": [[3.692, 4.54, 5.501], [6.58, 9.542, 5.501], [3.692, 14.544, 5.501], [2.086, 4.538, 5.502], [4.974, 9.541, 5.502], [7.862, 14.543, 5.502], [5.777, 0.928, 5.5], [2.888, 5.93, 5.5], [5.777, 10.932, 5.5], [2.886, 1.671, 6.113], [5.774, 6.673, 6.113], [2.886, 11.676, 6.113], [4.915, 3.833, 6.274], [2.027, 8.835, 6.274], [4.915, 13.837, 6.274], [0.862, 3.832, 6.275], [3.75, 8.835, 6.275], [6.638, 13.837, 6.275], [5.776, 2.34, 6.273], [2.888, 7.342, 6.273], [5.776, 12.345, 6.273], [0.869, 2.832, 7.724], [3.757, 7.835, 7.724], [6.645, 12.837, 7.724], [4.907, 2.833, 7.724], [2.018, 7.835, 7.724], [4.907, 12.837, 7.724], [5.776, 4.338, 7.724], [2.888, 9.341, 7.724], [5.776, 14.343, 7.724], [5.776, 0.007, 8.303], [2.888, 5.01, 8.303], [5.776, 10.012, 8.303], [2.018, 2.17, 8.683], [4.906, 7.172, 8.683], [7.794, 12.174, 8.683], [3.758, 2.17, 8.683], [6.646, 7.172, 8.683], [3.758, 12.174, 8.683], [2.888, 0.663, 8.683], [5.776, 5.665, 8.683], [2.888, 10.667, 8.683], [3.757, 1.174, 10.115], [6.655, 6.176, 10.105], [3.75, 11.155, 10.116], [2.005, 1.158, 10.094], [4.906, 6.155, 10.123], [7.778, 11.184, 10.083], [2.861, 2.676, 10.111], [5.781, 7.68, 10.106], [2.886, 12.686, 10.092], [5.729, 3.31, 10.766], [2.936, 8.342, 10.574], [5.798, 13.313, 10.558], [4.899, 0.518, 11.086], [2.018, 5.525, 11.076], [4.891, 10.481, 11.087], [0.864, 0.496, 11.056], [3.763, 5.487, 11.112], [6.632, 10.54, 11.029], [2.821, 3.993, 11.087], [5.812, 9.004, 11.064], [2.871, 14.005, 11.047], [3.719, 4.421, 12.508], [6.765, 9.548, 12.444], [3.78, 14.466, 12.467], [1.929, 4.52, 12.519], [5.008, 9.479, 12.554], [7.79, 14.481, 12.502], [5.815, 0.98, 12.535], [2.881, 6.031, 12.529], [5.803, 11.032, 12.479], [2.818, 1.53, 12.668], [5.882, 6.779, 12.699], [2.882, 11.759, 12.661], [4.811, 3.62, 13.423], [2.215, 8.969, 13.379], [4.919, 13.818, 13.472], [0.746, 3.877, 13.493], [3.897, 8.795, 13.593], [6.63, 13.817, 13.477], [5.846, 2.282, 13.585], [2.907, 7.392, 13.481], [5.762, 12.352, 13.45], [7.653, 8.159, 15.232], [5.49, 9.375, 15.039], [3.146, 10.258, 15.088], [6.772, 11.53, 15.138], [4.424, 12.521, 15.122], [7.968, 13.61, 15.151], [5.768, 14.849, 15.139], [9.232, 15.732, 15.067], [7.078, 17.043, 15.091], [4.631, 17.869, 15.099], [8.231, 19.17, 15.293], [5.888, 20.026, 14.787], [9.466, 21.105, 15.327], [4.265, 7.215, 15.143], [2.54, 6.626, 16.987], [5.984, 7.78, 16.986], [3.738, 8.817, 17.005], [7.228, 9.898, 16.951], [4.982, 10.947, 16.922], [8.519, 11.998, 16.939], [6.225, 13.116, 16.994], [3.956, 14.186, 16.945], [7.472, 15.274, 16.923], [5.224, 16.35, 16.95], [8.716, 17.373, 17.002], [6.422, 18.519, 16.921], [9.978, 19.494, 17.015], [7.651, 20.654, 17.021], [7.775, 8.284, 18.797], [5.506, 9.356, 18.797], [3.237, 10.428, 18.797], [6.744, 11.5, 18.797], [4.474, 12.572, 18.797], [7.982, 13.643, 18.797], [5.712, 14.715, 18.797], [9.219, 15.787, 18.797], [6.95, 16.859, 18.797], [4.681, 17.931, 18.797], [8.188, 19.003, 18.797], [5.919, 20.075, 18.797], [9.426, 21.147, 18.797], [4.268, 7.212, 18.797], [2.515, 6.676, 20.578], [6.022, 7.748, 20.578], [3.752, 8.82, 20.578], [7.26, 9.892, 20.578], [4.99, 10.964, 20.578], [8.497, 12.036, 20.578], [6.228, 13.107, 20.578], [3.959, 14.179, 20.578], [7.466, 15.251, 20.578], [5.197, 16.323, 20.578], [8.704, 17.395, 20.578], [6.434, 18.467, 20.578], [9.941, 19.539, 20.578], [7.672, 20.611, 20.578]]}, "notes_on_the_results": {"warnings": ["The ceramic's top, from which the height is taken, is at its highest B, and 0.30 Å above the bare face's. Of the atoms in its outer 1 Å, 8 of 18 B have risen by 0.13 to 0.31 Å. The rest have kept their heights within 0.1 Å."]}, "run_times": ["search of a film's placings with PET-MAD (140 atoms): 93 s on 16 vCPUs (AMD EPYC).", "r²SCAN+rVV10 relaxation of a slab, 5 runs (56 to 140 atoms): 53 to 358 s each on 16 vCPUs (AMD EPYC)."]}